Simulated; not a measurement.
{"material": "HfO2 with Sr on 6.25% of the cation sites and Nb on 12.5% of the cation sites, stress-free", "series": ["Fluorite oxides with 2 Sr on cation sites and 4 Nb on cation sites, in a cell of 32 formula units, stress-free: the host changes", "HfO2 with 2 X on cation sites and 4 Nb on cation sites, in a cell of 32 formula units, stress-free: the element X changes", "HfO2 with n Sr on cation sites and 2n Nb on cation sites, in a cell of 32 formula units, stress-free: the number n changes"], "method": "Plane-wave PAW DFT in our DFT code, with static nuclei, in a neutral periodic cell of 32 formula units, Hf26Nb4Sr2O64. Structures were searched with the learned potential PET-MAD, which also proposed the steps, and relaxed on r²SCAN+rVV10's forces at the k-point (¼, ¼, ¼). Values in r²SCAN, PBEsol and LDA are each relaxed again in that functional, on its own lattice, and HSE06's are single points on the r²SCAN+rVV10 structures. Energies, gaps and charges are taken on four k-points that include Γ, after a search for lower electronic states, which also tries spin in the main method, and in the others if the gap is narrow. A gap is between the last filled and the first empty level there, a defect's included. The smooth cutoff is centred at 570 eV, or 510 eV in HSE06. The cell's edges are free and its angles held, but for the monoclinic phase's own. The polar phase's long axis is a, its polar and spacer layers alternate along b, and its polar axis is c. Space groups are those of the pure oxides. Each phase was tested for a plateau by relaxing its atoms further, towards 0.001 eV/Å, and then its cell if they moved, and any fall of over 0.5 meV per formula unit was kept. The cations are in one fixed quasi-random arrangement. Coordinations are Hoppe's effective ones, with their weighted bond lengths. The search for the tetragonal phase leans against forms in which Hf and Zr lose their eighth bond, and of two searches for a sevenfold phase, one that keeps it whole is preferred to one that half collapses. Two cells' levels are lined up by the mean electrostatic potential at their O atoms. There is no vibrational, surface or interface energy.", "known_errors": ["The checks against measurements give mean differences, for r²SCAN+rVV10 unless another method is named. Our marks were set beforehand. A value's is in brackets, and changes between compositions or stresses have to be within 50% of their size, with 80% going the right way.", "The polar phase's lattice constants, against measured ones of HfO2 with Ce, Y or Zr and of ZrO2: 0.6% off on 16 values (mark 1%). This met our marks.", "The HSE06 gap, against a film of Hf0.5Zr0.5O2: 6% too high on 1 value (mark 10%). This met our marks.", "The tetragonal phase's energy over the monoclinic's at 0 K, against the heats of that change in hot HfO2 and ZrO2: 28% too high on 2 values (mark 30%); the change is 98% off. This missed our marks.", "Whether the dopants with which one lab found a high remanent polarisation (Y, La, Sr, Ba, Nd, Sm and Er) favour polar over monoclinic HfO2, at 6.25%, more than those with a low one (Al, Ga, In, Mg, Co and Ni): 42 of 42 pairs go the right way. This met our marks. The order within either group wasn't tested.", "Which way HfO2's phases move with more Y, Sr, Ba, Mg or Ce, against experiment: 5 of 6 go the right way. This met our marks. The wrong one is Mg's.", "Other dopants weren't checked, nor the effects of vacancies or strain.", "VASP's r²SCAN+rVV10 differs by 6% on 23 energies (of 36 meV per formula unit on average).", "In undoped crystals, on 33 energies (of 47 meV per formula unit on average), the differences from the RPA are 6% for r²SCAN+rVV10, 33% for r²SCAN, 13% for PBEsol, 35% for LDA and 50% for HSE06.", "A doped cell's stress-free phases are searched twice, the second time harder. So a lower form may remain.", "Another quasi-random arrangement of the dopants changed 84 energies between phases by 24% on average, and 28 meV per formula unit at most."], "doubts": ["Some of these results are doubtful; see the notes after them."], "energy_over_the_polar_phase_meV_per_formula_unit": {"monoclinic (P2₁/c)": {"r²SCAN+rVV10": -55.7, "r²SCAN": -69.5, "PBEsol": -70.1, "LDA": -59.7, "HSE06": -78.0, "methods_agree_on_the_sign": "yes"}, "antipolar orthorhombic (Pbca)": {"r²SCAN+rVV10": -17.6, "r²SCAN": -11.5, "PBEsol": -13.7, "LDA": -16.7, "HSE06": -7.1, "methods_agree_on_the_sign": "yes"}, "tetragonal (P4₂/nmc)": {"r²SCAN+rVV10": 25.9, "r²SCAN": 18.0, "PBEsol": 22.9, "LDA": 31.6, "HSE06": 11.5, "methods_agree_on_the_sign": "yes"}, "non-polar orthorhombic (Pbcn)": {"r²SCAN+rVV10": 26.8, "r²SCAN": -7.7, "PBEsol": 26.2, "HSE06": -25.7, "methods_agree_on_the_sign": "no among these, but there is no value in LDA"}}, "lowest_of_these": {"r²SCAN+rVV10": "monoclinic", "r²SCAN": "monoclinic", "PBEsol": "monoclinic", "LDA": "monoclinic", "HSE06": "monoclinic"}, "r²SCAN+rVV10_over_the_polar_phase_in_two_other_quasi_random_arrangements_searched_once_meV_per_formula_unit": [{"monoclinic": -39.0, "antipolar": -18.4, "tetragonal": 24.4, "Pbcn": 37.8}, {"monoclinic": -21.2, "antipolar": -17.3, "tetragonal": 19.6, "Pbcn": 42.8}], "changes": {"from": "HfO2, stress-free", "the monoclinic (P2₁/c) phase's energy over the polar phase's, in meV per formula unit": {"r²SCAN+rVV10": -11.5, "r²SCAN": -7.8, "PBEsol": -9.3, "LDA": -10.1, "HSE06": -8.7, "methods_agree_on_the_sign": "yes"}, "the antipolar orthorhombic (Pbca) phase's energy over the polar phase's, in meV per formula unit": {"r²SCAN+rVV10": 2.2, "r²SCAN": 4.5, "PBEsol": 3.0, "LDA": 1.9, "HSE06": 6.3, "methods_agree_on_the_sign": "too close to tell"}, "the tetragonal (P4₂/nmc) phase's energy over the polar phase's, in meV per formula unit": {"r²SCAN+rVV10": -55.4, "r²SCAN": -64.7, "PBEsol": -52.4, "LDA": -36.7, "HSE06": -65.7, "methods_agree_on_the_sign": "yes"}, "the non-polar orthorhombic (Pbcn) phase's energy over the polar phase's, in meV per formula unit": {"r²SCAN+rVV10": -39.1, "r²SCAN": -28.1, "PBEsol": -36.4, "HSE06": -21.6, "methods_agree_on_the_sign": "yes among these, but there is no value in LDA"}, "the polar phase's gap, in eV": {"r²SCAN+rVV10": -1.58, "r²SCAN": -1.53, "PBEsol": -1.35, "LDA": -1.38, "HSE06": -1.64, "methods_agree_on_the_sign": "yes"}, "the polar phase's last filled and first empty levels, in eV": {"HSE06": [0.13, -1.51]}}, "phases": {"polar orthorhombic (Pca2₁)": {"search": "PET-MAD relaxed 51 starts, of which 51 kept this phase, and r²SCAN+rVV10 refined 2.", "r²SCAN+rVV10": {"a_b_c_A": [5.249, 5.033, 5.089], "volume_per_cation_site_A3": 33.61, "by_element": {"Nb": {"coordination": 6.2, "bond_A": 2.036, "bader_charge_e": 2.87}, "Hf": {"coordination": 6.6, "bond_A": 2.128, "bader_charge_e": 2.73}, "Sr": {"coordination": 6.9, "bond_A": 2.387, "bader_charge_e": 1.59}, "O": {"coordination": 3.2, "bond_A": 2.119, "bader_charge_e": -1.34}}, "mean_anion_shifts_from_fluorite_A": {"tetragonal_along_a": 0.349, "polar_along_c": 0.262, "antipolar_along_c": 0.256}, "rms_shift_from_the_pure_phase_A": 0.16}, "r²SCAN": {"a_b_c_A": [5.271, 5.046, 5.104]}, "PBEsol": {"a_b_c_A": [5.244, 5.032, 5.086]}, "LDA": {"a_b_c_A": [5.192, 4.992, 5.042]}, "gap_eV": {"r²SCAN+rVV10": 3.4, "r²SCAN": 3.45, "PBEsol": 3.03, "LDA": 2.99, "HSE06": 4.5}}, "monoclinic (P2₁/c)": {"search": "PET-MAD relaxed 51 starts, of which 51 kept this phase, and r²SCAN+rVV10 refined 2.", "r²SCAN+rVV10": {"a_b_c_A": [5.259, 5.112, 5.202], "angles_deg": [90.0, 90.0, 99.0], "volume_per_cation_site_A3": 34.54, "by_element": {"Nb": {"coordination": 6.2, "bond_A": 2.03, "bader_charge_e": 2.86}, "Hf": {"coordination": 6.7, "bond_A": 2.127, "bader_charge_e": 2.72}, "Sr": {"coordination": 6.8, "bond_A": 2.373, "bader_charge_e": 1.58}, "O": {"coordination": 3.3, "bond_A": 2.117, "bader_charge_e": -1.33}}}, "r²SCAN": {"a_b_c_A": [5.299, 5.137, 5.202], "angles_deg": [90.0, 90.0, 99.2]}, "PBEsol": {"a_b_c_A": [5.271, 5.119, 5.194], "angles_deg": [90.0, 90.0, 99.4]}, "LDA": {"a_b_c_A": [5.211, 5.07, 5.158], "angles_deg": [90.0, 90.0, 99.3]}, "gap_eV": {"r²SCAN+rVV10": 3.39, "r²SCAN": 3.38, "PBEsol": 2.99, "LDA": 2.99, "HSE06": 4.49}, "last_filled_and_first_empty_levels'_shifts_from_the_polar_phase_eV": {"HSE06": [-0.02, -0.03]}}, "antipolar orthorhombic (Pbca)": {"search": "PET-MAD relaxed 51 starts, of which 51 kept this phase, and r²SCAN+rVV10 refined 2.", "r²SCAN+rVV10": {"a_b_c_A": [5.238, 5.008, 5.069], "volume_per_cation_site_A3": 33.24, "by_element": {"Nb": {"coordination": 6.4, "bond_A": 2.04, "bader_charge_e": 2.87}, "Hf": {"coordination": 6.7, "bond_A": 2.133, "bader_charge_e": 2.73}, "Sr": {"coordination": 6.8, "bond_A": 2.385, "bader_charge_e": 1.58}, "O": {"coordination": 3.3, "bond_A": 2.121, "bader_charge_e": -1.34}}}, "r²SCAN": {"a_b_c_A": [5.248, 5.024, 5.086]}, "PBEsol": {"a_b_c_A": [5.235, 5.007, 5.066]}, "LDA": {"a_b_c_A": [5.193, 4.965, 5.019]}, "gap_eV": {"r²SCAN+rVV10": 2.79, "r²SCAN": 2.8, "PBEsol": 2.45, "LDA": 2.44, "HSE06": 3.87}, "last_filled_and_first_empty_levels'_shifts_from_the_polar_phase_eV": {"HSE06": [0.47, -0.16]}}, "tetragonal (P4₂/nmc)": {"search": "PET-MAD relaxed 59 starts, of which 58 kept this phase, and r²SCAN+rVV10 refined 4.", "r²SCAN+rVV10": {"a_b_c_A": [5.29, 5.067, 5.092], "volume_per_cation_site_A3": 34.12, "by_element": {"Nb": {"coordination": 5.3, "bond_A": 1.964, "bader_charge_e": 2.86}, "Hf": {"coordination": 6.3, "bond_A": 2.12, "bader_charge_e": 2.73}, "Sr": {"coordination": 7.8, "bond_A": 2.438, "bader_charge_e": 1.6}, "O": {"coordination": 3.0, "bond_A": 2.102, "bader_charge_e": -1.34}}, "rms_shift_from_the_pure_phase_A": 0.32, "share_of_Hf_and_Zr_with_eight_bonds_of_those_that_vacancies_allow": 0.35}, "r²SCAN": {"a_b_c_A": [5.327, 5.08, 5.106]}, "PBEsol": {"a_b_c_A": [5.282, 5.067, 5.092]}, "LDA": {"a_b_c_A": [5.2, 5.027, 5.048]}, "gap_eV": {"r²SCAN+rVV10": 3.65, "r²SCAN": 3.71, "PBEsol": 3.25, "LDA": 3.19, "HSE06": 4.76}, "last_filled_and_first_empty_levels'_shifts_from_the_polar_phase_eV": {"HSE06": [-0.02, 0.23]}}, "non-polar orthorhombic (Pbcn)": {"search": "PET-MAD relaxed 51 starts, of which 51 kept this phase, and r²SCAN+rVV10 refined 2.", "r²SCAN+rVV10": {"a_b_c_A": [5.622, 4.952, 5.186], "volume_per_cation_site_A3": 36.1, "by_element": {"Nb": {"coordination": 5.5, "bond_A": 1.984, "bader_charge_e": 2.89}, "Hf": {"coordination": 5.8, "bond_A": 2.085, "bader_charge_e": 2.73}, "Sr": {"coordination": 6.7, "bond_A": 2.438, "bader_charge_e": 1.61}, "O": {"coordination": 2.8, "bond_A": 2.071, "bader_charge_e": -1.34}}}, "r²SCAN": {"a_b_c_A": [5.702, 4.937, 5.221]}, "PBEsol": {"a_b_c_A": [5.626, 4.95, 5.184]}, "gap_eV": {"r²SCAN+rVV10": 3.55, "r²SCAN": 3.51, "PBEsol": 3.16, "HSE06": 4.63}, "last_filled_and_first_empty_levels'_shifts_from_the_polar_phase_eV": {"HSE06": [-0.19, -0.06]}}}, "r²SCAN+rVV10_structure_of_the_polar_phase": {"cell_A": [[10.499, 0.0, 0.0], [0.0, 10.066, 0.0], [0.0, 0.0, 10.178]], "fractional_positions": {"Nb": "0.0171 0.0095 0.0032; 0.5193 0.5105 0.4994; 0.4810 0.7412 0.7545; 0.7350 0.5143 0.2421", "Hf": "0.0162 0.0074 0.4984; 0.9867 0.2442 0.2504; 0.9789 0.2438 0.7500; 0.0149 0.5085 0.9987; 0.0175 0.5071 0.5001; 0.9866 0.7408 0.2494; 0.9856 0.7373 0.7467; 0.2387 0.0151 0.2486; 0.2318 0.0052 0.7517; 0.2731 0.2424 0.9934; 0.2608 0.2367 0.5053; 0.2315 0.5021 0.7526; 0.2636 0.7437 0.0071; 0.2640 0.7435 0.5010; 0.5155 0.0117 0.9999; 0.5145 0.0097 0.4960; 0.4817 0.2384 0.7386; 0.4966 0.4968 0.0027; 0.4881 0.7481 0.2556; 0.7358 0.0060 0.2524; 0.7340 0.0074 0.7508; 0.7630 0.2428 0.9941; 0.7665 0.2384 0.4978; 0.7301 0.5071 0.7535; 0.7645 0.7471 0.0023; 0.7680 0.7398 0.5007", "Sr": "0.2438 0.5038 0.2512; 0.4958 0.2497 0.2516", "O": "0.1391 0.1521 0.1242; 0.1148 0.1445 0.3745; 0.1306 0.1417 0.6290; 0.1037 0.1344 0.8771; 0.0539 0.4039 0.1654; 0.1714 0.3991 0.4477; 0.0581 0.4117 0.6835; 0.1719 0.4034 0.9207; 0.1183 0.6600 0.1163; 0.1108 0.6535 0.3843; 0.1371 0.6404 0.6275; 0.1113 0.6449 0.8730; 0.0650 0.9201 0.1737; 0.1810 0.9104 0.4307; 0.0678 0.9049 0.6777; 0.1831 0.9159 0.9367; 0.3747 0.0947 0.1139; 0.3629 0.1058 0.3810; 0.3814 0.0963 0.6247; 0.3660 0.1074 0.8677; 0.3555 0.3680 0.1126; 0.4258 0.3594 0.4548; 0.3083 0.3325 0.6800; 0.4290 0.3491 0.8925; 0.4005 0.6334 0.1174; 0.3845 0.6128 0.3952; 0.3942 0.6059 0.6360; 0.3550 0.6098 0.8774; 0.3123 0.8406 0.1878; 0.4282 0.8466 0.4313; 0.3150 0.8335 0.6863; 0.4319 0.8440 0.9183; 0.6504 0.1307 0.1153; 0.6315 0.1326 0.3855; 0.6323 0.1359 0.6266; 0.6128 0.1467 0.8725; 0.5799 0.4453 0.1790; 0.6766 0.4102 0.4232; 0.5682 0.4097 0.6668; 0.6744 0.4116 0.9291; 0.6481 0.6634 0.1357; 0.6204 0.6384 0.3775; 0.6325 0.6440 0.6266; 0.6009 0.6449 0.8743; 0.5652 0.9134 0.1782; 0.6765 0.8965 0.4231; 0.5613 0.8953 0.6818; 0.6819 0.9078 0.9248; 0.8959 0.1147 0.1173; 0.8702 0.1032 0.3715; 0.8821 0.1062 0.6233; 0.8620 0.1042 0.8747; 0.8061 0.3462 0.1830; 0.9257 0.3418 0.4276; 0.8098 0.3387 0.6800; 0.9225 0.3459 0.9225; 0.8780 0.6014 0.1269; 0.8632 0.6063 0.3711; 0.8830 0.6045 0.6251; 0.8592 0.6167 0.8753; 0.8257 0.8470 0.1733; 0.9292 0.8426 0.4283; 0.8164 0.8411 0.6793; 0.9394 0.8547 0.9312"}}, "notes_on_the_results": {"doubts": ["The cell that is listed as tetragonal is so only on average. It has distorted with the cell's own period, and only 35% of the Hf and Zr that could have eight bonds keep them. An undistorted tetragonal phase would lie higher.", "In LDA, the Pbcn phase relaxed to a structure nearer to the polar phase. It ended 0.16 Å rms from the pure polar phase, with 1 atom over 0.7 Å from its sites, and 6% of the way to the antipolar phase."]}, "run_times": ["one phase's search with PET-MAD, and its r²SCAN+rVV10 relaxations in our DFT code, 20 runs (96 atoms): 123 to 703 s each on 8 vCPUs (AMD EPYC, AMD EPYC 9755, Intel Xeon).", "tighter r²SCAN+rVV10 relaxations of the phases in our DFT code, 15 runs (96 atoms): 56 to 135 s each on 8 vCPUs (AMD EPYC 9755).", "r²SCAN+rVV10 single points in our DFT code, with a search for lower electronic states and Bader charges (96 atoms): 2,263 s on 8 vCPUs (AMD EPYC 9755).", "the phases, bands and saddle relaxed again in r²SCAN, in our DFT code, with steps from PET-MAD (96 atoms): 2,776 s on 8 vCPUs (AMD EPYC 9755).", "tighter r²SCAN relaxations of the phases in our DFT code (96 atoms): 343 s on 8 vCPUs (AMD EPYC 9755).", "r²SCAN single points in our DFT code, with a search for lower electronic states (96 atoms): 1,106 s on 8 vCPUs (AMD EPYC 9755).", "the phases, bands and saddle relaxed again in PBEsol, in our DFT code, with steps from PET-MAD (96 atoms): 1,897 s on 8 vCPUs (AMD EPYC 9755).", "tighter PBEsol relaxations of the phases in our DFT code (96 atoms): 260 s on 8 vCPUs (AMD EPYC 9755).", "PBEsol single points in our DFT code, with a search for lower electronic states (96 atoms): 274 s on 8 vCPUs (AMD EPYC 9755).", "the phases, bands and saddle relaxed again in LDA, in our DFT code, with steps from PET-MAD (96 atoms): 3,692 s on 8 vCPUs (AMD EPYC 9755).", "tighter LDA relaxations of the phases in our DFT code (96 atoms): 247 s on 8 vCPUs (AMD EPYC 9755).", "LDA single points in our DFT code, with a search for lower electronic states (96 atoms): 258 s on 8 vCPUs (AMD EPYC 9755).", "HSE06 single points in our DFT code, with a search for lower electronic states, 2 runs (96 atoms): 80 to 109 s each on one H100.", "r²SCAN+rVV10 single points in our DFT code, with a search for lower electronic states, 3 runs (96 atoms): 221 to 446 s each on 8 vCPUs (AMD EPYC 9755)."]}